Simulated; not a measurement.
{"formula": "Sr3In(BO3)3", "space_group": "R-3", "property": "Bader charges", "method": {"name": "r²SCAN, with Bader's analysis of the density", "program": "our DFT code", "known_error": "In our tests on over 100 crystals, our DFT code's and VASP's mean charges of an element differed by 0.01 e in the median, and by about 0.3 e at most, in perchlorates, where our DFT code's match a calculation with all the electrons."}, "notes": ["Sites are numbered by element in the order of the structure's list, and are given only where an element's atoms differ by 0.05 e or more.", "A Bader charge is not an oxidation state: in a salt it's usually smaller, and in an alloy it also counts how the atoms share the space.", "Our own script averages the atoms' charges, and gives any maximum of the density on a bond between two like atoms of a non-metal or metalloid to those atoms.", "The remaining notes are on the crystal's structure and ground state.", "The gap in r²SCAN is typically 20 to 30% too narrow, by our tests."], "values": {"mean_charges_e": {"Sr": 1.66, "In": 2.02, "B": 2.4, "O": -1.57}, "charges_of_unlike_sites_e": {"O1": -1.61, "O2": -1.56, "O3": -1.56}, "mean_basin_volumes_Å3": {"Sr": 16.3, "In": 11.4, "B": 1.5, "O": 14.7}}, "structure": {"cell": {"a": 12.188, "c": 9.196}, "sites": [["Sr", "18f", 0.0397, 0.4695, 0.3071], ["In", "3a", 0, 0, 0], ["In", "3b", 0, 0, 0.5], ["B", "18f", 0.0565, 0.1944, 0.2348], ["O", "18f", 0.0053, 0.2633, 0.1826], ["O", "18f", 0.0327, 0.8769, 0.1457], ["O", "18f", 0.0519, 0.1711, 0.383]], "relaxed_in": "r²SCAN", "starting_structure": "a calculated one from the Materials Cloud three-dimensional crystals database, as copied in the data set Massive Atomic Diversity"}, "ground_state": {"method": "r²SCAN", "program": "our DFT code", "energy_above_hull_meV_per_atom": 0, "magnetic_order": "none"}, "run_times": {"this_property": ["Our DFT code, r²SCAN single point with Bader charges (32 atoms, 100 k-points): 11 s on 16 vCPUs (AMD EPYC)."]}}